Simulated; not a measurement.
{"formula": "TlSb(CO3)2", "space_group": "C2/c", "property": "Bader charges", "method": {"name": "r²SCAN+rVV10, with Bader's analysis of the density", "program": "our DFT code", "known_error": "In our tests on over 100 crystals, our DFT code's and VASP's mean charges of an element differed by 0.01 e in the median, and by about 0.3 e at most, in perchlorates, where our DFT code's match a calculation with all the electrons."}, "notes": ["Sites are numbered by element in the order of the structure's list, and are given only where an element's atoms differ by 0.05 e or more.", "A Bader charge is not an oxidation state: in a salt it's usually smaller, and in an alloy it also counts how the atoms share the space.", "Our own script averages the atoms' charges, and gives any maximum of the density on a bond between two like atoms of a non-metal or metalloid to those atoms.", "The values leave out spin–orbit coupling.", "The remaining notes are on the crystal's structure and ground state.", "The gap in r²SCAN+rVV10 is typically 20 to 30% too narrow, by our tests.", "With spin–orbit coupling a gap in r²SCAN+rVV10 is usually too narrow, so it needn't be nearer the real one than the gap without."], "caution": "The crystal's structure or ground state is in some doubt; see the notes after the results.", "values": {"mean_charges_e": {"Tl": 0.84, "Sb": 2.06, "C": 2.32, "O": -1.26}, "charges_of_unlike_sites_e": {"O1": -1.23, "O2": -1.29, "O3": -1.25}, "mean_basin_volumes_Å3": {"Tl": 29.7, "Sb": 18.4, "C": 3.3, "O": 14.9}}, "structure": {"cell": {"a": 10.645, "b": 8.009, "c": 7.811, "beta": 120.03}, "sites": [["Tl", "4e", 0, 0.0446, 0.25], ["Sb", "4e", 0, 0.5747, 0.25], ["C", "8f", 0.2119, 0.3831, 0.2958], ["O", "8f", 0.0774, 0.3853, 0.1375], ["O", "8f", 0.1857, 0.1927, 0.6987], ["O", "8f", 0.2182, 0.4722, 0.4394]], "relaxed_in": "r²SCAN+rVV10", "starting_structure": "a calculated one from the Alexandria database"}, "ground_state": {"method": "r²SCAN+rVV10", "program": "our DFT code", "energy_above_hull_meV_per_atom": 37, "magnetic_order": "none"}, "notes_on_the_results": {"notes": ["The remaining notes are on the crystal's structure and ground state.", "The crystal's relaxation moved far from the starting structure.", "The crystal's strongest bonds, judged by their lengths, formed chains before its relaxation, and now form a three-dimensional network."]}, "run_times": {"this_property": ["Our DFT code, r²SCAN+rVV10 single point with Bader charges (20 atoms, 144 k-points): 29 s on 16 vCPUs (Intel Xeon)."]}}